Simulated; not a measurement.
{"formula": "C26H18Cl2N2Pd", "space_group": "P-1", "property": "relaxed structure and formation energy", "method": {"name": "r²SCAN+rVV10", "program": "dft", "known_error": "On molecular and organic crystals with hydrogen in our tests, none with a Hubbard U, it put 14 formation energies 0.1 eV per atom below their measured enthalpies, and made volumes 5% too small, on average. Its competing phases and elements may have used any of our builds. Put on one zero, their energies agreed within 0.13 meV per atom in nine of ten, but about one magnetic run in fifty ended in another state."}, "notes": ["The hull is built from a list of measured and predicted phases of these elements, in the same method. Most of those were relaxed by a learned potential and then loosely by DFT, which in a few left the potential's cell as it was.", "In our tests the cohesive energies of 22 transition metals missed by 0.4 eV per atom on average, and a compound carries its elements' errors in proportion.", "The formation energy leaves out zero-point energy, which matters with so much hydrogen.", "The cohesive energy is relative to free atoms, and not to free molecules.", "An organic compound can lie far above the hull and still keep, since its bonds change only over high barriers.", "The groups are judged by their atoms' distances, and leave out bonds to metals.", "A label such as H1 counts that element's sites, in the structure's order.", "The formation energy is relative to N₂ molecules, H₂ molecules, fcc Pd (ferromagnetic in r²SCAN+rVV10, unlike the real metal; the moments lower that metal by about 10 meV per Pd atom), graphite and Cl₂ molecules.", "Our list of phases has no other structure of this formula, so none was compared."], "caution": "Some of these results are doubtful; see the notes after them.", "structure": {"cell": {"a": 8.034, "b": 8.832, "c": 8.964, "alpha": 66.47, "beta": 75.54, "gamma": 67.21}, "sites": [["N", "2i", 0.1019, 0.7574, 0.9765], ["H", "2i", 0.0488, 0.3175, 0.5233], ["H", "2i", 0.1293, 0.0062, 0.2308], ["H", "2i", 0.1627, 0.4299, 0.667], ["H", "2i", 0.1968, 0.0419, 0.4667], ["H", "2i", 0.1917, 0.7664, 0.2344], ["H", "2i", 0.3196, 0.3076, 0.9099], ["H", "2i", 0.3968, 0.5235, 0.4254], ["H", "2i", 0.4564, 0.7665, 0.6134], ["H", "2i", 0.48, 0.1914, 0.1534], ["Pd", "1a", 0, 0, 0], ["C", "2i", 0.0163, 0.3068, 0.4185], ["C", "2i", 0.0619, 0.7352, 0.85], ["C", "2i", 0.0632, 0.1273, 0.256], ["C", "2i", 0.101, 0.5557, 0.6843], ["C", "2i", 0.1007, 0.1481, 0.3861], ["C", "2i", 0.1428, 0.5717, 0.821], ["C", "2i", 0.216, 0.6221, 0.0811], ["C", "2i", 0.2598, 0.4329, 0.9286], ["C", "2i", 0.2564, 0.6418, 0.2157], ["C", "2i", 0.2983, 0.4546, 0.0601], ["C", "2i", 0.3707, 0.5047, 0.3223], ["C", "2i", 0.4172, 0.3163, 0.1724], ["C", "2i", 0.4528, 0.3401, 0.3012], ["Cl", "2i", 0.227, 0.0819, 0.8026]], "relaxed_in": "r²SCAN+rVV10", "before_relaxation": {"source": "a measured one from the Crystallography Open Database", "space_group": "P-1", "cell": {"a": 8.211, "b": 8.891, "c": 9.011, "alpha": 66.19, "beta": 77.23, "gamma": 66.89}, "sites": [["N", "2i", 0.1024, 0.7583, 0.9776], ["H", "2i", 0.0517, 0.3142, 0.504], ["H", "2i", 0.1208, 0.0179, 0.2397], ["H", "2i", 0.1481, 0.455, 0.6679], ["H", "2i", 0.1886, 0.0478, 0.4557], ["H", "2i", 0.2045, 0.7487, 0.235], ["H", "2i", 0.3108, 0.3286, 0.9162], ["H", "2i", 0.3983, 0.5194, 0.4132], ["H", "2i", 0.4637, 0.7512, 0.6215], ["H", "2i", 0.4754, 0.208, 0.1634], ["Pd", "1a", 0, 0, 0], ["C", "2i", 0.0234, 0.3029, 0.4133], ["C", "2i", 0.06, 0.7371, 0.8511], ["C", "2i", 0.0641, 0.1259, 0.2572], ["C", "2i", 0.0942, 0.5616, 0.6883], ["C", "2i", 0.1047, 0.1432, 0.3845], ["C", "2i", 0.1396, 0.5738, 0.8251], ["C", "2i", 0.2178, 0.6233, 0.0814], ["C", "2i", 0.257, 0.4374, 0.9326], ["C", "2i", 0.2584, 0.6404, 0.2178], ["C", "2i", 0.2989, 0.4545, 0.064], ["C", "2i", 0.3729, 0.5045, 0.3232], ["C", "2i", 0.419, 0.3183, 0.1766], ["C", "2i", 0.4552, 0.342, 0.3032], ["Cl", "2i", 0.2238, 0.0786, 0.8195]]}}, "values": {"formation_energy_eV_per_atom": -0.037, "energy_above_hull_meV_per_atom": 202, "cohesive_energy_eV_per_atom": 5.33, "band_gap_eV": 1.85, "gap_is_direct": false, "least_direct_gap_eV": 1.91, "density_g_per_cm3": 1.67, "volume_Å3_per_atom": 10.9, "magnetic_order": "none", "covalent_groups_of_non_metals_per_formula_unit": {"C13H9N": 2}, "dimensions_of_bonding": 0, "is_polar": false, "nearest_neighbours_Å": {"H–C": 1.08, "N–C": 1.35, "C–C": 1.37, "N–Pd": 2.05, "Pd–Cl": 2.32}, "neighbours": {"N": "2 C at 1.35 Å (120° apart) and 1 Pd at 2.05 Å", "H1, H2, H3, H4, H5, H6, H7, H8 and H9": "1 C at 1.08 to 1.09 Å", "Pd": "2 N at 2.05 Å (180° apart) and 2 Cl at 2.32 Å [PdN₂Cl₂ square]", "C1, C3, C4, C5, C8, C9, C11, C12 and C13": "1 H at 1.08 to 1.09 Å and 2 C at 1.37 to 1.42 Å (C–C–C 120 to 121°)", "C2 and C7": "1 N at 1.35 Å and 2 C at 1.41 to 1.44 Å", "C6 and C10": "3 C at 1.39 to 1.44 Å", "Cl": "1 Pd at 2.32 Å"}, "lowest_mixture_of_other_formulas": [{"formula": "C", "share_of_atoms": 0.48}, {"formula": "CH4", "space_group": "I-43m", "share_of_atoms": 0.255, "formation_energy_eV_per_atom": -0.258, "structure_is_from": "the Materials Project"}, {"formula": "NH4Cl", "space_group": "P-43m", "share_of_atoms": 0.245, "formation_energy_eV_per_atom": -0.706, "structure_is_from": "the Materials Project"}, {"formula": "Pd", "share_of_atoms": 0.02}], "energy_above_that_mixture_meV_per_atom": 202}, "measured": ["Measured at 200 K: a = 8.211 Å, b = 8.891 Å, c = 9.011 Å, α = 66.19°, β = 77.23° and γ = 66.89° (Ha, Acta Crystallographica E, 2012; COD 2233087). The relaxed volume is 3.2% smaller. In the measured cell, the relaxed fractional coordinates put every atom but H within 0.15 Å of its measured place, and every H within 0.21 Å. A measured place of H is often rough, above all where it was found with X-rays, which hardly see H and put it too near the atom that it is bonded to."], "notes_on_the_results": {"notes": ["DFT reaches this structure both by itself and after a learned potential has taken the relaxation's first steps. No distortion of lower symmetry was looked for, except any that an order of spins or orbitals brings, so the crystal may be unstable against one.", "The strongest bonds, judged by their lengths, form separate PdC₂₆N₂H₁₈Cl₂ groups, and the shortest contact between those is H–H at 2.20 Å. Between atoms other than H it is C–C at 3.25 Å.", "No moments survive from a start with parallel spins.", "The band gap is indirect, from the zone-boundary point k = (0.5, 0, 0.5) to the zone-boundary point k = (0.5, 0, 0). The least direct gap lies at the zone-boundary point k = (0.5, 0, 0.5). Here k is in the reciprocal axes of the conventional cell.", "In our tests on crystals of molecules, so narrow a gap in r²SCAN+rVV10 was typically 25 to 40% narrower than HSE06's."]}, "run_times": {"relaxation_and_ground_state": ["The learned potential PET-MAD, first guess at the structure, which DFT may not use (49 atoms): 24 s on 4 vCPUs (Intel Xeon).", "r²SCAN+rVV10 single point, 2 runs (49 atoms, 3×3×3 k-mesh, spin-polarised): 14 to 17 s each on 16 vCPUs.", "r²SCAN+rVV10 relaxation, 4 runs (49 atoms): from 13 s (3×3×3 k-mesh, 2 steps) to 32 s (3×3×3 k-mesh, 13 steps) on 16 vCPUs (AMD EPYC), summing to 94 s.", "r²SCAN+rVV10 single point with band energies, 3 runs (49 atoms, 3×3×3 k-mesh): from 9 s (bands at 15 k-points) to 26 s (bands at 90 k-points) on 16 vCPUs (AMD EPYC), summing to 50 s.", "Together these used 48 vCPU-minutes."]}}